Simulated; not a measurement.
{"formula": "InGaTe2", "space_group": "I4/mcm", "property": "surface energy and work function", "of": {"face": "(1 1 0)", "termination": "half a plane of In, with Te at 0.93 Å beneath it as cut"}, "method": {"name": "r²SCAN+rVV10 on a slab", "program": "dft", "known_error": "In our r²SCAN tests, work functions were 0.2 eV too low on average and up to 0.7 (37 faces of 16 crystals), and five elements' mean surface energies within 21% of measurement; compounds' are untested."}, "notes": ["The surface stress is rough: in our test on one face of a metal, it went from 0.8 to 1.9 N/m with the mesh and the thickness.", "The cut leaves half of one plane on each side, and a face that ends in a whole plane can have very different values.", "The cut breaks 20.0 In–Te (3.54 Å) and 5.0 In–In (3.37 Å) bonds per nm², for the two new faces together.", "The slab is bare and stoichiometric. A learned potential (PET-OMat) chose its cut and starting positions, from which r²SCAN+rVV10 relaxed it, with its middle held. A reconstruction may have been missed, and no other thickness was tried.", "The values leave out spin–orbit coupling."], "caution": "Some of these results are doubtful; see the notes after them.", "structure": {"cell": {"a": 8.41, "c": 6.743}, "sites": [["In", "4a", 0, 0, 0.25], ["Ga", "4b", 0, 0.5, 0.25], ["Te", "8h", 0.1717, 0.6717, 0]], "relaxed_in": "r²SCAN+rVV10", "starting_structure": "a calculated one from the Materials Project", "slab": {"atoms": 24, "thickness_A": 17.8, "surface_cell": {"a": 6.74, "b": 6.84, "gamma": 60.4}}}, "values": {"surface_energy_J_per_m2": 0.29, "work_function_eV": null, "tensile_surface_stress_averaged_over_directions_N_per_m": 0.2, "outer_atoms_move_out_from_slab_middle_A": {"In": -0.4}}, "ground_state": {"method": "r²SCAN+rVV10", "program": "dft", "energy_above_hull_meV_per_atom": 79, "magnetic_order": "none"}, "notes_on_the_results": {"notes": ["The crystal has next to no gap, but the slab has one of 0.28 eV, and its Fermi level is taken at the middle of that. So its levels are unreliable, and aren't given as values.", "The atoms of so soft a crystal can stay where the learned potential left them, with forces under the limit, so the outer atoms' moves are unsure.", "The remaining notes are on the crystal's structure and ground state.", "The ground state's bands, in r²SCAN+rVV10, touch or overlap only slightly, and that functional can close a real gap."]}, "run_times": {"this_property": ["The learned potential PET-OMat, first guess at the structure, which DFT may not use (8 atoms): 10 s on 4 vCPUs (AMD EPYC).", "The learned potential PET-OMat, screening and relaxations of candidate slabs, 3 runs (at most 112 atoms): from 42 s (1 face) to 4.7 min (13 faces) on 16 vCPUs (AMD EPYC), summing to 6.4 min.", "r²SCAN+rVV10 relaxation in a fixed cell, 3 runs (24 atoms, cell with vacuum): from 31 s (30 k-points, 4 steps) to 84 s (36 k-points, 7 steps) on 16 vCPUs (AMD EPYC), summing to 2.8 min.", "r²SCAN+rVV10 single point, 6 runs: from 18 s (8 atoms, 832 k-points) to 60 s (24 atoms, 72 k-points, cell with vacuum) on 16 vCPUs (AMD EPYC), summing to 3.9 min.", "r²SCAN+rVV10 single point with band energies, 3 runs (24 atoms, cell with vacuum): from 59 s (64 k-points, bands at 20 k-points) to 1.8 min (72 k-points, bands at 20 k-points) on 16 vCPUs (AMD EPYC), summing to 3.7 min.", "Together these used 4.5 vCPU-hours.", "These runs were for 3 cuts of its faces together."]}}